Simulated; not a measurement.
{"formula": "NiFeF4", "space_group": "Pnc2", "property": "band gap and magnetic moments under pressure", "method": {"name": "r²SCAN+U (U = 2.4 eV on Ni and 2.5 eV on Fe), from cells of slightly less and more volume with the shape and atoms relaxed, at 0 K", "program": "dft", "known_error": "In our tests of r²SCAN on nine mostly stiff crystals without moments, the gap's dE/d ln V was on average 1.0 eV from the measured one and its dE/dP 7 meV per GPa, though a soft crystal's error per GPa can be many times that, and those tests say nothing of a magnet's slopes."}, "notes": ["The remaining notes are on the crystal's structure and ground state.", "In our tests on five chlorides and bromides, the gap in r²SCAN with a U was up to 1.5 eV too narrow. We have tested no fluoride, whose gap may be several eV too narrow.", "r²SCAN+U can choose the wrong magnetic order, or give one to a crystal that really has none."], "caution": "Some of these results are doubtful; see the notes after them.", "values": {"gap_slope_with_pressure_meV_per_GPa": 1.4, "gap_slope_with_log_volume_eV": -0.15, "least_direct_gap_slope_with_log_volume_eV": null, "log_moment_slope_with_log_volume": 0.05, "hydrostatic_bulk_modulus_GPa": 109}, "structure": {"cell": {"a": 5.28, "b": 4.678, "c": 5.623}, "sites": [["Ni", "2a", 0, 0, 0], ["Fe", "2b", 0.5, 0, 0.3046], ["F", "4c", 0.1608, 0.2384, 0.2615], ["F", "4c", 0.3244, 0.7233, 0.5277]], "relaxed_in": "r²SCAN+U (U = 2.4 eV on Ni and 2.5 eV on Fe)", "starting_structure": "a calculated one from the Alexandria database"}, "ground_state": {"method": "r²SCAN+U", "program": "dft", "energy_above_hull_meV_per_atom": 19, "band_gap_eV": 2.93, "magnetic_order": "antiferromagnetic"}, "notes_on_the_results": {"notes": ["With 2% less and more volume (steps of 0.02 in ln V), and the shape and atoms relaxed, in the same magnetic order, the pressure changes by +2.27 and −2.09 GPa, which is a bulk modulus of 109 GPa. Each 1% of volume changes a by 0.23%, b by 0.48% and c by 0.29%.", "The r²SCAN+U gap changes by +3 meV when squeezed and by −3 meV when stretched, so dE/d ln V is −0.15 eV and dE/dP is 1.4 meV per GPa.", "The least direct gap changes by +13 meV when squeezed and by −23 meV when stretched. Those make no single slope. The squeezed side alone gives a dE/d ln V of −0.66 eV and the stretched side −1.17, and neither counts as a result.", "The integral of the spin density's size, which is 0.97 μB per atom, changes by −0.10% when squeezed and by +0.10% when stretched, so d ln m/d ln V is 0.05.", "Its elastic constants didn't settle whether the structure is mechanically stable, and these results are for it with its symmetry kept.", "A slope of under 1 eV in the volume is within the method's error, so even its sign is unsure.", "The remaining notes are on the crystal's structure and ground state.", "Another structure of this formula, one built by analogy with a form of NaMnF₄, in space group P2_1/c, lies 18 meV per atom below the crystal."]}, "run_times": {"this_property": ["r²SCAN+U relaxation in a fixed cell, 6 runs (12 atoms, 256 k-points, spin-polarised): from 36 s (1 step) to 65 s (4 steps) on 16 vCPUs (Intel Xeon), summing to 5.3 min.", "r²SCAN+U single point with band energies, 3 runs (12 atoms, 256 k-points, bands at 47 k-points, spin-polarised): 21 to 30 s each on 16 vCPUs (Intel Xeon), summing to 74 s.", "Together these used 1.8 vCPU-hours."]}}